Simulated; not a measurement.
{"formula": "C3HO6Tb", "space_group": "Pnma", "property": "relaxed structure and formation energy", "method": {"name": "r²SCAN+rVV10", "program": "our DFT code", "known_error": "On molecular and organic crystals with hydrogen in our tests, none with a Hubbard U, it put 14 formation energies 0.1 eV per atom below their measured enthalpies, and made volumes 5% too small, on average. Its competing phases and elements may have used any of our builds. Put on one zero, their energies agreed within 0.13 meV per atom in nine of ten, but about one magnetic run in fifty ended in another state."}, "notes": ["A learned potential took the relaxation's first steps, and DFT finished it. No distortion of lower symmetry was looked for, except any that an order of spins or orbitals brings, so the crystal may be unstable against one.", "The hull is built from a list of measured and predicted phases of these elements, in the same method. Most of those were relaxed by a learned potential and then loosely by DFT, which in a few left the potential's cell as it was.", "An organic compound can lie far above the hull and still keep, since its bonds change only over high barriers.", "The groups are judged by their atoms' distances, and leave out bonds to metals.", "A label such as C1 counts that element's sites, in the structure's order.", "Our list of phases has no other structure of this formula, so none was compared.", "Tb is calculated as trivalent, with its 4f electrons held in the core, so their moment and levels are left out. Its PAW file is pslibrary's, regenerated with an added f projector that was set by agreement with VASP.", "Holding 4f in the core leaves false steps in formation energy from one lanthanide to the next. In our tests against measurement, and relative to La₂O₃, the sesquioxides in plain r²SCAN are bound too weakly by 0.4 eV for each Pr, 0.25 for Nd and 0.1 for Sm, and too strongly by up to 0.1 for Tb to Er and 0.2 for Tm. Gd's and Lu's, with 4f in the valence, are 0.15 and 0.2 too weak on that scale. The steps are smaller in alloys. The energy above the hull mostly cancels these steps. A frozen 4f shell overstates the lanthanides' contraction. In our r²SCAN tests against measured cells, insulators' volumes were typically 2% too large with Pr or Nd and 1 to 2% too small with Dy to Tm, against 0.5% too large with Y, La or Lu. Tb's filled 4f level can really lie above the anions' bands, and narrow the gap greatly. Tb₂O₃'s measured optical gap is 3.8 eV (quoted by Gillen et al., arXiv:1208.0503), while in our test HSE06 gave 5.1 with Tb's 4f shell frozen.", "The gap in r²SCAN+rVV10 is usually too narrow, unless a real 4f level lies inside it."], "values": {"formation_energy_eV_per_atom": -1.84, "energy_above_hull_meV_per_atom": 73, "band_gap_eV": 3.67, "gap_is_direct": false, "least_direct_gap_eV": 3.72, "density_g_per_cm3": 4.04, "volume_Å3_per_atom": 10.91, "magnetic_order_without_4f_moments": "none", "covalent_groups_of_non_metals_per_formula_unit": {"CHO2": 1, "C2O4": 1}, "dimensions_of_bonding": 3, "is_polar": false, "nearest_neighbours_Å": {"H–C": 1.09, "C–O": 1.24, "Tb–O": 2.39}, "neighbours": {"Tb": "9 O at 2.39 to 2.45 Å", "H": "1 C at 1.09 Å", "C1": "1 H at 1.09 Å and 2 O at 1.25 and 1.27 Å (O–C–O 125°)", "C2": "2 O at 1.24 and 1.27 Å (126° apart) and 1 C at 1.54 Å", "O1 and O3": "1 C at 1.27 Å and 2 Tb at 2.41 to 2.45 Å", "O2 and O4": "1 C at 1.24 to 1.25 Å and 1 Tb at 2.39 to 2.40 Å"}, "shortest_distances_of_other_pairs_Å": {"Tb–Tb": 3.81}, "lowest_mixture_of_other_formulas": [{"formula": "Tb2(CO3)3", "space_group": "I2_13", "share_of_atoms": 0.636, "formation_energy_eV_per_atom": -2.482, "structure_is_by_analogy": true}, {"formula": "CO2", "space_group": "Pa-3", "share_of_atoms": 0.136, "formation_energy_eV_per_atom": -1.384, "structure_is_from": "the Materials Project"}, {"formula": "H2O", "space_group": "R-3", "share_of_atoms": 0.136, "formation_energy_eV_per_atom": -1.067, "structure_is_from": "the Materials Project"}, {"formula": "C", "share_of_atoms": 0.091}], "energy_above_that_mixture_meV_per_atom": 73}, "measured": ["Measured at 296 K: a = 7.014 Å, b = 10.608 Å and c = 6.602 Å (Acta Crystallographica E, 2015; COD 2241432). The relaxed volume is 2.3% smaller. In the measured cell, the relaxed fractional coordinates put every atom but H within 0.04 Å of its measured place, and every H within 0.21 Å. A measured place of H is often rough, above all where it was found with X-rays, which hardly see H and put it too near the atom that it is bonded to.", "Measured: volume 11.16 Å³/atom (296 K, diffraction)."], "structure": {"cell": {"a": 6.984, "b": 10.495, "c": 6.546}, "sites": [["Tb", "4c", 0.2017, 0.25, 0.1334], ["H", "4c", 0.2837, 0.25, 0.6192], ["C", "4c", 0.1281, 0.25, 0.6297], ["C", "8d", 0.0958, 0.5211, 0.9516], ["O", "4c", 0.0348, 0.25, 0.4629], ["O", "4c", 0.0543, 0.25, 0.8029], ["O", "8d", 0.0877, 0.6238, 0.8506], ["O", "8d", 0.24, 0.0456, 0.9794]], "relaxed_in": "r²SCAN+rVV10", "before_relaxation": {"source": "a measured one from the Crystallography Open Database", "space_group": "Pnma", "cell": {"a": 7.014, "b": 10.608, "c": 6.602}, "sites": [["Tb", "4c", 0.2023, 0.25, 0.1332], ["H", "4c", 0.2551, 0.25, 0.6239], ["C", "4c", 0.1227, 0.25, 0.6307], ["C", "8d", 0.0956, 0.5212, 0.9518], ["O", "4c", 0.0347, 0.25, 0.4636], ["O", "4c", 0.0527, 0.25, 0.8], ["O", "8d", 0.0873, 0.6233, 0.8522], ["O", "8d", 0.2384, 0.0449, 0.9786]]}}, "notes_on_the_results": {"notes": ["Through its 9 O, Tb shares faces with 2 Tb. That count leaves out C.", "The formation energy is relative to hcp Tb (taken without spin, though weak 5d moments would lower that metal by about 20 meV per atom in r²SCAN with 4f frozen), H₂ molecules, graphite and O₂ molecules.", "The relaxed crystal is itself among the listed phases, one from the Materials Project, and the Materials Project or the COD lists a sample in its space group.", "No moments survive from a start with parallel spins.", "The band gap is indirect, from the zone-boundary point k = (0, 0.5, 0.5) to Γ. The least direct gap lies at Γ. Here k is in the reciprocal axes of the conventional cell."]}, "run_times": {"relaxation_and_ground_state": ["The learned potential PET-OMat, first guess at the structure, which DFT may not use (44 atoms): 15 s on 4 vCPUs (AMD EPYC).", "Our DFT code, r²SCAN+rVV10 single point, 2 runs (44 atoms): 12 s (24 k-points, spin-polarised) and 14 s (90 k-points) on 16 vCPUs (AMD EPYC).", "Our DFT code, r²SCAN+rVV10 relaxation (44 atoms, 24 k-points, 8 steps): 18 s on 16 vCPUs (AMD EPYC).", "Our DFT code, r²SCAN+rVV10 single point with band energies, 2 runs (44 atoms, 24 k-points): 13 s (bands at 18 k-points) and 20 s (bands at 58 k-points) on 16 vCPUs (AMD EPYC).", "Together these used 22 vCPU-minutes."]}}